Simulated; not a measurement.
{"formula": "RbSrI2Br", "space_group": "P4/mmm", "property": "relaxed structure and formation energy", "method": {"name": "r²SCAN+rVV10", "program": "our DFT code"}, "notes": ["A learned potential took the relaxation's first steps, and DFT finished it. No distortion of lower symmetry was looked for, except any that an order of spins or orbitals brings, so the crystal may be unstable against one.", "The values with spin–orbit coupling rest on a further run, with no atom moved. All the others leave it out. In our tests on six compounds, our DFT code and VASP differed by 0.01 eV per atom on average in the coupling's effect on the formation energy.", "The hull is built from a list of measured and predicted phases of these elements, in the same method. Most of those were relaxed by a learned potential and then loosely by DFT, which in a few left the potential's cell as it was.", "The formation energy is relative to bcc Rb, fcc Sr (ferromagnetic in r²SCAN+rVV10, unlike the real metal; the moments lower that metal by about 8 meV per Sr atom), solid I₂ and solid Br₂.", "Our list of phases has no other structure of this formula, so none was compared.", "The gap of a halide in r²SCAN+rVV10 is typically 25 to 35% too narrow, by our tests.", "With spin–orbit coupling a gap in r²SCAN+rVV10 is usually too narrow, so it needn't be nearer the real one than the gap without."], "structure": {"cell": {"a": 6.382, "c": 5.849}, "sites": [["Rb", "1a", 0, 0, 0], ["Sr", "1d", 0.5, 0.5, 0.5], ["I", "2e", 0, 0.5, 0.5], ["Br", "1c", 0.5, 0.5, 0]], "relaxed_in": "r²SCAN+rVV10", "before_relaxation": {"source": "a calculated one from the Alexandria database", "space_group": "P4/mmm", "cell": {"a": 6.481, "c": 5.949}, "sites": [["Rb", "1a", 0, 0, 0], ["Sr", "1d", 0.5, 0.5, 0.5], ["I", "2e", 0, 0.5, 0.5], ["Br", "1c", 0.5, 0.5, 0]]}}, "values": {"formation_energy_eV_per_atom": -1.908, "energy_above_hull_meV_per_atom": 105, "cohesive_energy_eV_per_atom": 3.34, "band_gap_eV": 4.02, "gap_is_direct": false, "least_direct_gap_eV": 4.29, "density_g_per_cm3": 3.53, "volume_Å3_per_atom": 47.65, "magnetic_order": "none", "formation_energy_with_spin_orbit_eV_per_atom": -1.895, "band_gap_with_spin_orbit_eV": 3.84, "least_direct_gap_with_spin_orbit_eV": 3.98, "dimensions_of_bonding": 3, "is_polar": false, "nearest_neighbours_Å": {"Sr–Br": 2.92, "Sr–I": 3.19, "Rb–I": 4.33}, "neighbours": {"Rb": "8 I at 4.33 Å [distorted RbI₈ cube]", "Sr": "2 Br at 2.92 Å and 4 I at 3.19 Å [SrBr₂I₄ octahedron]", "I": "2 Sr at 3.19 Å (180° apart) and 4 Rb at 4.33 Å", "Br": "2 Sr at 2.92 Å (180° apart)"}, "shortest_distances_of_other_pairs_Å": {"Rb–Br": 4.51}, "lowest_mixture_of_other_formulas": [{"formula": "SrIBr", "space_group": "Pnma", "share_of_atoms": 0.6, "formation_energy_eV_per_atom": -2.214, "structure_is_from": "our own calculations"}, {"formula": "RbI", "space_group": "Fm-3m", "share_of_atoms": 0.4, "formation_energy_eV_per_atom": -1.71, "structure_is_from": "the Materials Project"}], "energy_above_that_mixture_meV_per_atom": 105}, "notes_on_the_results": {"notes": ["Through its 4 I and 2 Br, Sr shares corners with 6 Sr (Sr–Br/I–Sr 180°). That count leaves out Rb.", "No moments survive from a start with parallel spins.", "The band gap is indirect, from A to Γ. The least direct gap lies at Γ."], "on_the_method": {"known_error": "On compounds with a large volume per atom in our tests, it missed measured formation enthalpies by 0.06 eV per atom and volumes by 1.7% on average. Its competing phases and elements may have used any of our builds. Put on one zero, their energies agreed within 0.13 meV per atom in nine of ten, but about one magnetic run in fifty ended in another state."}}, "run_times": {"relaxation_and_ground_state": ["The learned potential PET-MAD, first guess at the structure, which DFT may not use (5 atoms): 16 s on 4 vCPUs (AMD EPYC).", "Our DFT code, r²SCAN+rVV10 single point, 2 runs (5 atoms, 36 k-points): 7 s and 8 s (spin-polarised) on 4 vCPUs (Intel Xeon).", "Our DFT code, r²SCAN+rVV10 relaxation, 2 runs (5 atoms): 13 s (160 k-points, 2 steps) and 14 s (36 k-points, 5 steps) on 4 vCPUs (Intel Xeon).", "Our DFT code, r²SCAN+rVV10 single point with band energies, 2 runs (5 atoms, 36 k-points): 7 s (bands at 6 k-points) and 15 s (bands at 55 k-points) on 4 vCPUs (Intel Xeon).", "Our DFT code, r²SCAN+rVV10+SOC single point with band energies (5 atoms, 36 k-points, bands at 12 k-points): 19 s on 4 vCPUs (Intel Xeon).", "Our DFT code, r²SCAN+rVV10+SOC single point with band energies (5 atoms, 36 k-points, with a search for the band edges over many further k-points): 8 s on 16 vCPUs (Intel Xeon).", "Together these used 8.7 vCPU-minutes."]}}